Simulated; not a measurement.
{"formula": "C16H16I2O14Zn2", "space_group": "C2", "property": "surface energy and band edges", "of": {"face": "(1 0 0)", "termination": "O (out of CH2O), with CHO (out of CH3O2I) at 0.67 Å, C at 1.62 Å, CH at 1.86 Å, H2OI (out of CH3O2I) at 2.36 Å, CH at 2.59 Å, O at 2.76 Å, O at 2.85 Å, CH2 (out of CH2O) at 3.00 Å and O at 3.16 Å beneath it as cut"}, "method": {"name": "r²SCAN+rVV10 on a slab", "program": "dft"}, "notes": ["The cut isn't flat, but goes round some atoms.", "The cut breaks 3.7 Zn–O (1.98 to 2.10 Å) bonds per nm², besides 1.9 H···O (1.99 Å) hydrogen bonds, for the two new faces together.", "The slab is bare and stoichiometric. A learned potential (PET-OMat) chose its cut and starting positions, from which r²SCAN+rVV10 relaxed it.", "The values leave out spin–orbit coupling.", "The remaining notes are on the crystal's structure and ground state.", "The gap in r²SCAN+rVV10 is typically 20 to 30% too narrow, by our tests."], "caution": "Some of these results are doubtful; see the notes after them.", "values": {"surface_energy_J_per_m2": null, "ionisation_energy_eV": null, "electron_affinity_eV": null}, "structure": {"cell": {"a": 10.79, "b": 9.592, "c": 11.205, "beta": 98.89}, "sites": [["Zn", "2a", 0, 0.0063, 0], ["Zn", "2a", 0, 0.4265, 0], ["H", "4c", 0.0567, 0.8098, 0.3663], ["H", "4c", 0.1052, 0.1, 0.7731], ["H", "4c", 0.1141, 0.6718, 0.0384], ["H", "4c", 0.147, 0.3261, 0.8503], ["H", "4c", 0.1706, 0.5891, 0.1523], ["H", "4c", 0.1624, 0.1868, 0.6785], ["H", "4c", 0.1752, 0.0171, 0.3066], ["H", "4c", 0.2142, 0.455, 0.9213], ["C", "4c", 0.0268, 0.7453, 0.6463], ["C", "4c", 0.0452, 0.6505, 0.5568], ["C", "4c", 0.0835, 0.8517, 0.8486], ["C", "4c", 0.1126, 0.7583, 0.7518], ["C", "4c", 0.1522, 0.5667, 0.5763], ["C", "4c", 0.1756, 0.1978, 0.1273], ["C", "4c", 0.2214, 0.6775, 0.7673], ["C", "4c", 0.2407, 0.5805, 0.6797], ["O", "4c", 0.0127, 0.9575, 0.8209], ["O", "4c", 0.0956, 0.5969, 0.0924], ["O", "4c", 0.1076, 0.3019, 0.1313], ["O", "4c", 0.133, 0.4152, 0.8886], ["O", "4c", 0.1254, 0.8254, 0.9572], ["O", "4c", 0.1692, 0.1697, 0.764], ["O", "4c", 0.1621, 0.1032, 0.0469], ["I", "4c", 0.1813, 0.4178, 0.4461]], "relaxed_in": "r²SCAN+rVV10", "starting_structure": "a measured one from the Crystallography Open Database", "slab": {"atoms": 100, "thickness_A": 10.7, "surface_cell": {"a": 9.59, "b": 11.2, "gamma": 90.0}}}, "ground_state": {"method": "r²SCAN+rVV10", "program": "dft", "energy_above_hull_meV_per_atom": 155, "magnetic_order": "none"}, "notes_on_the_results": {"notes": ["More than 3.5 Å below the face, neighbouring atoms move 0.9 Å against each other as the slab relaxes, so it may no longer be a piece of this crystal. So its figures are unreliable, and none is given as a value."], "on_the_method": {"known_error": "None applies, since it gives no value."}}, "run_times": {"this_property": ["The learned potential PET-OMat, first guess at the structure, which DFT may not use (50 atoms): 21 s on 4 vCPUs (AMD EPYC).", "The learned potential PET-OMat, screening and relaxations of candidate slabs, 8 runs: from 10 s (at most 128 atoms) to 13 min (at most 200 atoms, 7 faces) on 16 vCPUs, summing to 48 min.", "r²SCAN+rVV10 single point, 18 runs: from 10 s (50 atoms, 30 k-points) to 11 min (150 atoms, 40 k-points, cell with vacuum) on 16 vCPUs, summing to 48 min.", "r²SCAN+rVV10 relaxation in a fixed cell, 3 runs (4 k-points, cell with vacuum): from 2.1 min (150 atoms, 11 steps) to 5.9 min (250 atoms, 17 steps) on 16 vCPUs (Intel Xeon), summing to 10 min.", "r²SCAN+rVV10 single point with band energies, 3 runs: from 6 s (50 atoms, 12 k-points, bands at 1 k-point) to 2.5 min (250 atoms, 6 k-points, bands at 12 k-points, cell with vacuum) on 16 vCPUs, summing to 2.9 min.", "HSE06 single point with band energies (50 atoms, 12 k-points, bands at 3 k-points): 74 s on 16 vCPUs (Intel Xeon).", "HSE06 single point (150 atoms, 2 k-points, cell with vacuum): 85 s on 16 vCPUs (AMD EPYC).", "Together these used 30 vCPU-hours.", "These runs were for 6 cuts of its faces together."]}}